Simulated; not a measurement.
{"formula": "Ca3MgPd2", "space_group": "Immm", "property": "relaxed structure and formation energy", "method": {"name": "r²SCAN", "program": "dft", "known_error": "On alloys and other crystals with few anions or none in our tests, it missed measured formation enthalpies by 0.05 eV per atom and volumes by 1.5% on average. Its competing phases and elements may have used any of our builds. Put on one zero, their energies agreed within 0.13 meV per atom in nine of ten, but about one magnetic run in fifty ended in another state."}, "notes": ["A learned potential took the relaxation's first steps, and DFT finished it. No distortion of lower symmetry was looked for, except any that an order of spins or orbitals brings, so the crystal may be unstable against one.", "The hull is built from a list of measured and predicted phases of these elements, in the same method. Most of those were relaxed by a learned potential and then loosely by DFT, which in a few left the potential's cell as it was.", "In our tests the cohesive energies of 22 transition metals missed by 0.4 eV per atom on average, and a compound carries its elements' errors in proportion.", "The states at the Fermi level are averaged over about 0.1 eV.", "A label such as Ca1 counts that element's sites, in the structure's order.", "The formation energy is relative to fcc Ca, hcp Mg and fcc Pd (ferromagnetic in r²SCAN, unlike the real metal; the moments lower that metal by about 10 meV per Pd atom).", "Our list of phases has no other structure of this formula, so none was compared."], "structure": {"cell": {"a": 4.378, "b": 4.467, "c": 15.436}, "sites": [["Ca", "2a", 0, 0, 0], ["Ca", "4j", 0.5, 0, 0.3188], ["Mg", "2c", 0.5, 0.5, 0], ["Pd", "4j", 0.5, 0, 0.1227]], "relaxed_in": "r²SCAN", "before_relaxation": {"source": "a calculated one from the Alexandria database", "space_group": "Immm", "cell": {"a": 4.409, "b": 4.446, "c": 15.572}, "sites": [["Ca", "2a", 0, 0, 0], ["Ca", "4j", 0.5, 0, 0.3187], ["Mg", "2c", 0.5, 0.5, 0], ["Pd", "4j", 0.5, 0, 0.1235]]}}, "values": {"formation_energy_eV_per_atom": -0.48, "energy_above_hull_meV_per_atom": 91, "cohesive_energy_eV_per_atom": 3.17, "band_gap_eV": 0.0, "states_at_fermi_level_per_eV_per_atom": 0.56, "unenhanced_sommerfeld_coefficient_mJ_per_K2_per_mol_of_atoms": 1.33, "density_g_per_cm3": 3.93, "volume_Å3_per_atom": 25.15, "magnetic_order": "none", "dimensions_of_bonding": 3, "is_polar": false, "nearest_neighbours_Å": {"Ca–Pd": 2.89, "Mg–Pd": 2.93}, "neighbours": {"Ca1": "4 Pd at 2.89 Å, 4 Mg at 3.13 Å and 4 Ca at 3.58 Å [cuboctahedron]", "Ca2": "5 Pd (1 at 3.03 and 4 at 3.25 Å), 2 Mg at 3.55 Å and 6 Ca (2 at 3.58 and 4 at 3.78 Å)", "Mg": "4 Pd at 2.93 Å and 8 Ca (4 at 3.13 and 4 at 3.55 Å) [distorted cuboctahedron]", "Pd": "7 Ca (2 at 2.89, 1 at 3.03 and 4 at 3.25 Å) and 2 Mg at 2.93 Å"}, "shortest_distances_of_other_pairs_Å": {"Pd–Pd": 3.79}, "lowest_mixture_of_other_formulas": [{"formula": "Ca7Pd3", "space_group": "Pnma", "share_of_atoms": 0.417, "formation_energy_eV_per_atom": -0.503, "structure_is_by_analogy": true}, {"formula": "CaMgPd", "space_group": "Pnma", "share_of_atoms": 0.375, "formation_energy_eV_per_atom": -0.6, "structure_is_from": "the Materials Project"}, {"formula": "Ca2MgPd2", "space_group": "Immm", "share_of_atoms": 0.208, "formation_energy_eV_per_atom": -0.658, "structure_is_from": "the Materials Project"}], "energy_above_that_mixture_meV_per_atom": 91}, "notes_on_the_results": {"notes": ["No lower state came from starting with parallel or opposed spins."]}, "run_times": {"relaxation_and_ground_state": ["The learned potential PET-MAD, first guess at the structure, which DFT may not use (6 atoms): 13 s on 4 vCPUs (Intel Xeon).", "r²SCAN single point, 9 runs: from 7 s (6 atoms, 240 k-points, light settings) to 29 s (12 atoms, 120 k-points, spin-polarised, light settings) on 4 vCPUs (Intel Xeon), summing to 2.1 min.", "r²SCAN single point, 2 runs (12 atoms, 120 k-points, spin-polarised, light settings): 9 to 22 s each on 16 vCPUs (Intel Xeon).", "r²SCAN relaxation (6 atoms, 243 k-points, 5 steps): 15 s on 4 vCPUs (Intel Xeon).", "r²SCAN single point with band energies (6 atoms, 336 k-points, bands at 296 k-points): 7 s on 16 vCPUs (Intel Xeon).", "Together these used 21 vCPU-minutes."]}}